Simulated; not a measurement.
{"formula": "Sc2Rh4Ir2B", "space_group": "I4/mmm", "property": "plasma frequency and Fermi velocity", "method": {"name": "r²SCAN", "program": "The DFT code and BoltzTraP2 26.3.1", "known_error": "In our tests on 28 metals, its plasma frequencies missed the measured ones by 13% in the median and were mostly too high, most of all in the magnets Fe and FeSn, at 1.7 and 2.6 times the measured."}, "notes": ["BoltzTraP2 interpolated the bands from 163 irreducible k-points. The sums over the Fermi surface are at 300 K, without spin–orbit coupling. The plasma frequency is Drude's, unscreened. All electrons are taken to have one mean free path λ, which isn't calculated. Correlations that make electrons heavier are left out."], "values": {"plasma_frequency_eV": 5.27, "rms_fermi_velocity_1e5_m_per_s": 5.59, "resistivity_times_mean_free_path_1e-16_ohm_m2": 10.1, "lowest_plasma_frequency_eV": 5.13, "highest_plasma_frequency_eV": 5.53, "resistivity_times_mean_free_path_along_best_axis_1e-16_ohm_m2": 9.51, "resistivity_times_mean_free_path_along_worst_axis_1e-16_ohm_m2": 10.5}, "structure": {"cell": {"a": 5.645, "c": 7.975}, "sites": [["Sc", "4d", 0, 0.5, 0.25], ["Rh", "8h", 0.259, 0.259, 0], ["Ir", "4e", 0, 0, 0.2583], ["B", "2a", 0, 0, 0]], "relaxed_in": "r²SCAN", "starting_structure": "a calculated one from the Alexandria database"}, "ground_state": {"method": "r²SCAN", "program": "dft", "energy_above_hull_meV_per_atom": 0, "magnetic_order": "none"}, "notes_on_the_results": {"notes": ["The plasma frequency is 5.13 eV in the ab plane and 5.53 along c, with a root mean square of 5.27. On their own k-mesh, these sums have 0.48 states per eV and atom at the Fermi level.", "The resistivity times λ is 10.5 × 10⁻¹⁶ Ω m² in the ab plane and 9.51 along c, with a harmonic mean of 10.1."]}, "run_times": {"this_property": ["r²SCAN single point with band energies, 2 runs (9 atoms, 7×7×7 k-mesh): 13 s (bands at 59 k-points) and 22 s (bands at 163 k-points) on 4 vCPUs (AMD EPYC).", "r²SCAN single point with band energies (9 atoms, 7×7×7 k-mesh, bands at 320 k-points): 12 s on 16 vCPUs (AMD EPYC).", "BoltzTraP2, band interpolation and Boltzmann transport, 2 runs (9 atoms, 9 bands): 7 s (163 irreducible k-points) and 10 s (59 irreducible k-points) on 4 vCPUs (AMD EPYC).", "Together these used 6.7 vCPU-minutes."]}}